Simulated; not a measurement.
{"formula": "SrSc4Ag5", "space_group": "P4/mmm", "property": "relaxed structure and formation energy", "method": {"name": "r²SCAN", "program": "dft", "known_error": "On alloys and other crystals with few anions or none in our tests, it missed measured formation enthalpies by 0.05 eV per atom and volumes by 1.5% on average. Its competing phases and elements may have used any of our builds. Put on one zero, their energies agreed within 0.13 meV per atom in nine of ten, but about one magnetic run in fifty ended in another state."}, "notes": ["A learned potential took the relaxation's first steps, and DFT finished it. No distortion of lower symmetry was looked for, except any that an order of spins or orbitals brings, so the crystal may be unstable against one.", "The hull is built from a list of measured and predicted phases of these elements, in the same method. Most of those were relaxed by a learned potential and then loosely by DFT, which in a few left the potential's cell as it was.", "In our tests the cohesive energies of 22 transition metals missed by 0.4 eV per atom on average, and a compound carries its elements' errors in proportion.", "The states at the Fermi level are averaged over about 0.1 eV.", "A label such as Sc1 counts that element's sites, in the structure's order.", "The formation energy is relative to fcc Sr (ferromagnetic in r²SCAN, unlike the real metal; the moments lower that metal by about 8 meV per Sr atom), hcp Sc (ferromagnetic in r²SCAN, unlike the real metal; the moments lower that metal by about 40 meV per Sc atom) and fcc Ag.", "Our list of phases has no other structure of this formula, so none was compared."], "values": {"formation_energy_eV_per_atom": -0.235, "energy_above_hull_meV_per_atom": 36, "cohesive_energy_eV_per_atom": 3.46, "band_gap_eV": 0.0, "states_at_fermi_level_per_eV_per_atom": 0.68, "unenhanced_sommerfeld_coefficient_mJ_per_K2_per_mol_of_atoms": 1.61, "density_g_per_cm3": 6.24, "volume_Å3_per_atom": 21.46, "magnetic_order": "none", "dimensions_of_bonding": 3, "is_polar": false, "nearest_neighbours_Å": {"Sc–Ag": 2.89, "Sr–Ag": 3.37}, "neighbours": {"Sr": "8 Ag at 3.37 Å and 4 Sr at 3.49 Å", "Sc1": "8 Ag (4 at 2.89 and 4 at 2.98 Å) and 5 Sc (1 at 3.34 and 4 at 3.49 Å)", "Sc2": "8 Ag at 2.98 Å and 6 Sc (2 at 3.34 and 4 at 3.49 Å)", "Ag1": "8 Sc at 2.98 Å and 6 Ag (2 at 3.34 and 4 at 3.49 Å)", "Ag2": "4 Sc at 2.89 Å, 5 Ag (1 at 3.18 and 4 at 3.49 Å) and 4 Sr at 3.37 Å", "Ag3": "8 Sc at 2.98 Å and 6 Ag (1 at 3.18, 1 at 3.34 and 4 at 3.49 Å)"}, "shortest_distances_of_other_pairs_Å": {"Sr–Sc": 3.8}, "lowest_mixture_of_other_formulas": [{"formula": "ScAg", "space_group": "Pm-3m", "share_of_atoms": 0.8, "formation_energy_eV_per_atom": -0.266, "structure_is_from": "the Materials Project"}, {"formula": "SrAg", "space_group": "Pnma", "share_of_atoms": 0.2, "formation_energy_eV_per_atom": -0.289, "structure_is_from": "the Materials Project"}], "energy_above_that_mixture_meV_per_atom": 36}, "structure": {"cell": {"a": 3.488, "c": 17.637}, "sites": [["Sr", "1a", 0, 0, 0], ["Sc", "2g", 0, 0, 0.2156], ["Sc", "2g", 0, 0, 0.4052], ["Ag", "1d", 0.5, 0.5, 0.5], ["Ag", "2h", 0.5, 0.5, 0.1302], ["Ag", "2h", 0.5, 0.5, 0.3106]], "relaxed_in": "r²SCAN", "before_relaxation": {"source": "a calculated one from the Alexandria database", "space_group": "P4/mmm", "cell": {"a": 3.503, "c": 17.813}, "sites": [["Sr", "1a", 0, 0, 0], ["Sc", "2g", 0, 0, 0.2153], ["Sc", "2g", 0, 0, 0.4057], ["Ag", "1d", 0.5, 0.5, 0.5], ["Ag", "2h", 0.5, 0.5, 0.129], ["Ag", "2h", 0.5, 0.5, 0.3104]]}}, "notes_on_the_results": {"notes": ["No lower state came from starting with parallel or opposed spins."]}, "run_times": {"relaxation_and_ground_state": ["The learned potential PET-MAD, first guess at the structure, which DFT may not use (10 atoms): 13 s on 4 vCPUs (AMD EPYC).", "r²SCAN single point, 10 runs (10 atoms): from 10 s (162 k-points, light settings) to 36 s (144 k-points, spin-polarised, light settings) on 4 vCPUs, summing to 3.4 min.", "r²SCAN single point, 2 runs (20 atoms, 81 k-points, spin-polarised, light settings): 12 to 16 s each on 16 vCPUs (Intel Xeon).", "r²SCAN relaxation (10 atoms, 256 k-points, 4 steps): 9 s on 16 vCPUs (Intel Xeon).", "r²SCAN single point with band energies (10 atoms, 256 k-points, bands at 130 k-points): 14 s on 16 vCPUs (Intel Xeon).", "Together these used 28 vCPU-minutes."]}}